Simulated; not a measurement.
{"fragment": "Mo(CO)", "formula": "MoCO", "face": "Mo₃Si(110)", "about": "Part of a network of reactions for the thermal atomic layer deposition of Mo3Si on itself. The slab was cut from the crystal at rev-vdW-DF2's lattice (a = 4.891 Å), and is 6.7 Å thick, with its lowest 44% of atoms held and Si outermost. In rev-vdW-DF2 it had the lowest surface energy of 15 endings of 5 low-index faces that aren't polar, each in its smallest cell, at chemical potentials midway between those of the film's equilibria with its two neighbouring solids. In rev-vdW-DF2's tests of this slab with Cl, CO and an adatom, a finer k-mesh than the energies' moved an energy of adsorption by up to 0.008 eV (0.5%), a wider cell (where the site was the same) by 0.005 eV (0.3%), and more held layers by 0.05 eV (3.1%), where the percentages are of those energies' mean size.", "method": "Plane-wave PAW DFT. rev-vdW-DF2 made the structures and vibrations, from starts that learned potentials proposed, and r²SCAN+rVV10, optB88-vdW and RPBE are single points on those structures. optB88-vdW is close kin to rev-vdW-DF2, so their agreement shows little, and RPBE has no dispersion, so it binds large fragments too weakly. A star marks what is adsorbed. Each fragment is alone in its cell on a clean face, where a film that grows is crowded and rough. Energies are electronic, with no zero-point energy unless they say so. The slab is Mo48Si24, with its lowest 32 atoms held, in a cell of 1.35 nm² by 25 Å, with a dipole correction. Its k-mesh is 2×2 shifted for structures and 3×3 shifted for energies, which are extrapolated from a Gaussian smearing of 0.2 eV. Each energy had a search for lower electronic states. rev-vdW-DF2's also tested for a magnet, and the other methods have spin only where it found one. Free molecules and solids were relaxed in rev-vdW-DF2 too, in cells and meshes of their own, and each method has one cutoff for them and the slab. Atoms count as bonded within 1.22 times the sum of their covalent radii plus 0.1 Å, and hollows of different stacking aren't told apart. Wavenumbers are with the slab held still, so by the reduced mass the stretch of a bond to one of its atoms is too low, by up to about half where that atom is much the lighter.", "search": "The learned potential PET-MAD relaxed 112 starts, which were made by docking it at random sites. It then tried 64 changes to the lowest. Another learned potential relaxed 144 more starts. DFT relaxed 5 of the proposed structures.", "known_errors": ["Against 9 binding energies of H, O and small molecules on Ru, Rh and Ir, derived from measurements, the mean absolute error was 0.33 eV (29% of the mean size) in rev-vdW-DF2, 0.49 (43%) in r²SCAN+rVV10, 0.33 (29%) in optB88-vdW and 0.29 (25%) in RPBE. In rev-vdW-DF2, all of them were too strong. RPBE's error is mostly that of NH₃ and two alkanes, which it binds too weakly or not at all. In rev-vdW-DF2, 7 differences between them of over 0.2 eV (0.61 on average) were 25% off, and 100% had the right sign. So rev-vdW-DF2 missed our pass mark (0.2 eV and 25%, with differences under 50% off and 85% right in sign). Trends between faces are barely tested. No measured case had a halogen, a precursor or a large ligand, or was on Mo or a compound.", "In all 26 whole reactions that were checked against tabulated enthalpies (of metal halides, carbonyls and RuO₄), all four methods put the way from the gaseous precursor to the film too far uphill, by a mean 1.6 to 1.9 eV a molecule (47% to 57% of the mean size). Their spread doesn't show this error, and how it's shared among the steps is unknown.", "A random 75 early fragments were searched again, about three times as hard and from another seed. In rev-vdW-DF2 that found a state over 0.1 eV lower (3% of a mean formation energy) in 6 of them, by at most 0.8 eV. The larger ones among them had had about 50 to 65 starts on PET-MAD, where later ones have 112."], "formation_energy_eV": {"reaction": "Mo(solid) + CH4(g) + H2O(g) → Mo(CO)* + 3 H2(g)", "rev-vdW-DF2": 2.15, "r²SCAN+rVV10": 2.48, "optB88-vdW": 2.04, "RPBE": 2.34, "range": "0.44 eV, 20% of their mean size (0.44 eV without RPBE)", "signs": "agree"}, "in_rev-vdW-DF2": {"bonded": "Mo to 3 Mo and 3 Si", "bonds_to_the_slab_Å": {"Mo1–Mo(s)": [2.38, 2.86, 2.86], "Mo1–Si(s)": [2.61, 2.71, 2.71]}, "own_bonds_Å": {"Mo1–C2": 2.03, "C2–O3": 1.16}, "bader_charge_e": 0.12, "bader_charges_e": {"Mo1": 0.47, "C2": 0.75, "O3": -1.1}, "work_function_eV": {"clean": 4.7, "with_it": 4.92}, "d_band_centre_of_the_bonded_atoms_when_clean_eV": -0.36, "largest_move_of_a_slab_atom_Å": 0.17, "wavenumbers_cm-1": "35 49 112 136 194 341 393 412 1933", "poses_and_their_eV_above_it_on_the_structures_mesh": [["Mo to 3 Mo and 3 Si", 0.0], ["Mo to 3 Mo and 3 Si", 0.18]], "structure_Å": "Mo1 0.00 0.00 0.90; C2 -0.71 -1.01 2.51; O3 -1.15 -1.63 3.38; Mo(s) -0.59 1.31 -1.58; Mo(s) 1.43 -0.12 -1.58; Mo(s) -1.06 -1.51 -0.62; Si(s) 1.43 2.02 0.06; Si(s) -2.55 0.52 0.13; Si(s) 1.34 -2.23 0.13"}, "run_times": ["a search for a fragment's poses with the learned potential PET-MAD (75 atoms): 690 s on 16 vCPUs (AMD EPYC).", "relaxations with a learned potential, and not DFT (75 atoms): 24 s on one shared H100.", "rev-vdW-DF2 relaxation of a slab, 6 runs (72 to 75 atoms): 31 to 348 s each on 16 vCPUs (AMD EPYC).", "rev-vdW-DF2 single point on a slab, with a search for lower electronic states, 3 runs (72 to 75 atoms): 15 to 543 s each on 16 vCPUs (AMD EPYC).", "r²SCAN+rVV10 single point on a slab, with a search for lower electronic states, 2 runs (72 to 75 atoms): 108 to 261 s each on 16 vCPUs (AMD EPYC).", "optB88-vdW single point on a slab, with a search for lower electronic states, 2 runs (72 to 75 atoms): 43 to 88 s each on 16 vCPUs (AMD EPYC).", "RPBE single point on a slab, with a search for lower electronic states, 2 runs (72 to 75 atoms): 35 to 76 s each on 16 vCPUs (AMD EPYC).", "rev-vdW-DF2 force constants of an adsorbate by finite differences in the DFT code (75 atoms): 632 s on 16 vCPUs (AMD EPYC)."]}